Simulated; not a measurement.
{"formula": "Ca4Bi2O9", "space_group": "P-3c1", "property": "refractive index and optical absorption", "method": {"name": "r²SCAN by independent particles, moved to HSE06's gap, without excitons, local fields, phonons or spin–orbit coupling", "program": "dft", "known_error": "In our tests on 54 crystals with direct gaps over 1.2 eV, it missed the refractive index measured below the gap by 3% on average, while Abbe numbers were about a quarter too high, and absorption near the edge was often only half the measured."}, "notes": ["If p, d or f levels of Bi form a band edge, spin–orbit coupling mixes them, which can brighten a weak or forbidden transition, though not one that parity forbids, and can shrink the spread between polarisations.", "The onsets share the error of HSE06's gap. In our tests on 150 semiconductors to which it gave 1 to 4 eV, HSE06 missed the measured gap by 0.3 eV on average, and was up to about 1 eV too narrow in ionic ones.", "The remaining notes are on the crystal's structure and ground state.", "The gap in r²SCAN is typically 20 to 30% too narrow, by our tests."], "structure": {"cell": {"a": 5.753, "c": 15.122}, "sites": [["Ca", "4d", "1/3", "2/3", 0.0227], ["Ca", "4d", "1/3", "2/3", 0.3075], ["Bi", "4c", 0, 0, 0.1451], ["O", "6f", 0.2689, 0, 0.25], ["O", "12g", 0.0387, 0.3432, 0.9125]], "relaxed_in": "r²SCAN", "starting_structure": "a calculated one from the Alexandria database"}, "values": {"refractive_index_at_long_wavelengths": 1.99, "electronic_permittivity": 3.97, "refractive_index_at_589_nm": 2.07, "refractive_index_at_589_nm_by_polarisation": {"across c": 2.09, "along c": 2.03}, "birefringence_at_long_wavelengths": 0.058, "birefringence_at_589_nm": 0.066, "abbe_number": 15, "onset_of_direct_absorption_at_1_per_μm_eV": 3.26, "onset_above_band_gap_eV": 0.12, "onset_of_direct_absorption_at_10_per_μm_eV": 3.67, "direct_absorption_at_589_nm_per_μm": 0, "efficiency_of_an_ideal_solar_cell_0.5_μm_thick_by_direct_absorption_percent": 2.3}, "ground_state": {"method": "r²SCAN", "program": "dft", "energy_above_hull_meV_per_atom": 7, "magnetic_order": "none"}, "notes_on_the_results": {"notes": ["Every transition is moved up by 1.04 eV, which makes the least direct gap 3.21 eV, as in HSE06. The band gap in HSE06 is 3.14 eV, and without phonons nothing is absorbed between the two.", "The transition across r²SCAN's least direct gap, at Γ, is weak: its Kane energy 2|p|²/m is 0.87 eV, as a mean over polarisations (0.00 across c and 2.6 along c). The first transition at that point whose mean Kane energy is 1 eV or more lies 0.21 eV higher.", "Some polarisation reaches 1 per μm at 3.22 eV, and at 3.40 eV all of them do, a spread of 0.19 eV. By axis, it is first reached at 3.40 eV across c and 3.22 eV along c.", "Up to 10 eV, the mean ε₂, smoothed, has peaks of 3.8 at 4.4 eV, 4.1 at 6.8 eV, 5.9 at 7.8 eV and 4.9 at 9.3 eV.", "Sunlight (AM1.5G) offers 1.2 mA/cm² above the band gap of 3.14 eV, of which a film 500 nm thick on a mirror, with no reflection at its front, absorbs 0.9 by direct transitions. With only the radiative loss of a perfect absorber with that gap, a film's efficiency would be 2.3%.", "The remaining notes are on the crystal's structure and ground state.", "The crystal lies 7 meV per atom above another structure of this formula, one built by analogy with a form of Ca₄Nb₂O₉, in space group P2_1/c."]}, "run_times": {"this_property": ["HSE06 single point (30 atoms, 36 k-points): 31 s on 16 vCPUs (AMD EPYC).", "r²SCAN single point with independent-particle optics, 2 runs (30 atoms, 50 k-points): 27 s (1 k-point for the optics, 83 empty bands) and 22 min (132 empty bands) on 4 vCPUs (AMD EPYC).", "Together these used 98 vCPU-minutes."]}}